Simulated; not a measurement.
{"title": "FNO breaking the last Si–O back bond of (*O)SiF₃, on α-cristobalite SiO₂(101) with 4.9 F per nm² (after 2 HF)", "sort": "cleavage of the last back bond", "process": "chemical etching, by neutral molecules or atoms in a vacuum, with no ions, light or solvent", "equation": "(*O)SiF₃ + FNO(g) → *ONO + SiF₄(g)", "notation": "A star marks an atom that is bound to the rest of the solid, a dot a dangling bond, and (g) one molecule or atom in the gas.", "surface": "α-cristobalite SiO₂(101) with 4.9 F per nm². The surface had already been through (*O)₃SiF + HF(g) → (*O)₂SiF₂ + *OH. Then came (*O)₂SiF₂ + HF(g) → (*O)SiF₃ + *OH. Each earlier step gave the lowest such product that a search found, whatever its barrier.", "molecules": ["FNO, nitrosyl fluoride"], "series": [{"series": "A molecule breaks one of a surface atom's bonds (the proton's relay: none; the surface: α-cristobalite SiO₂(101) with 4.9 F per nm²; the site: 1; the bond: to *O (a back bond); the atom's end groups: F₃; the atom's bonds to the solid: 1; the earlier steps: 2 × HF)", "what_changes": "the etchant", "here": "FNO"}, {"series": "A molecule breaks one of a surface atom's bonds (the etchant: FNO; the proton's relay: none; the atom's end groups: F₃; the atom's bonds to the solid: 1; the earlier steps: 2 × HF; the kind of bond: one to the solid)", "what_changes": "the surface and its site", "here": "α-cristobalite SiO₂(101) with 4.9 F per nm²; site 1; (*O)SiF₃; bond to *O (a back bond)"}, {"series": "A molecule breaks one of a surface atom's bonds (the etchant: FNO; the proton's relay: none; the surface: α-cristobalite SiO₂(101) with 4.9 F per nm²; the site: 1; the atom's end groups at first: F; the kind of bond: one to the solid; the earlier steps' gas: HF)", "what_changes": "the number of earlier steps on that atom", "here": "2, (*O)SiF₃, bond to *O (a back bond)"}], "method": {"slab": "The slab was cut from the bulk crystal, with two sheets of tetrahedra. Its lowest layers are held at the bulk's places, and their cut bonds are capped with H. Its top was annealed with the learned potential PET-MAD-S 1.6, and r²SCAN+rVV10 then chose among several forms. For this record DFT relaxed all but the 40 held atoms of the slab's 108 (Si₃₂H₁₀O₅₆F₁₀), in a periodic cell of 12.86 by 12.86 Å at 99° (1.63 nm²) that is 25 Å high. The cell's sides and the held atoms' places were set beforehand, with our DFT code, another plane-wave PAW code.", "dft": "Plane-wave PAW DFT in VASP 6.6.1, with a cutoff of 500 eV, the Γ point alone, Gaussian smearing of 0.01 eV and a dipole correction. Each gas is one molecule in a box, at the same cutoff. The PAW datasets are VASP's F_GW_new, H_GW, N_GW_new, O_GW_new and Si, whose projectors are applied in real space on slabs. Structures were converged on r²SCAN+rVV10's own forces, to 0.03 eV/Å unless a doubt says otherwise, by our optimiser, in which a learned potential only chooses the next point. Each energy is then a single point from a fresh start, with its total moment held at a whole number. Where a closed shell on a slab had orbitals that polarise easily, or a narrow gap, a start with opposed moments was tried too, and a triplet if that won, if the gap was narrow or, in r²SCAN+rVV10, if one atom had filled and empty levels close together. A molecule with a small gap was tried at other total moments. Other methods began from r²SCAN+rVV10's moments, and on a slab kept an open shell's total. The lowest state is given, and that search can miss a lower one. The values in HSE06-D3(BJ), rev-vdW-DF2 and RPBE are such single points on r²SCAN+rVV10's structures, and not those methods' own minima or saddles. RPBE has no dispersion term, so can put a state that dispersion binds, as it does a large adsorbed molecule, far too high. Short launches in RPBE start each run, seed its spins, and print the charges of r²SCAN+rVV10's orbitals, which they then hold still. Their energies and forces, of which VASP can warn, aren't used. HSE06's exact exchange is on VASP's coarser grid (PRECFOCK = Fast), which by an estimate puts about 1% of such cases off by 0.02 to 0.05 eV, or over 10% of a small value.", "search": "Paths were searched with the potential PET-MAD (PET-MAD-S 1.6, learned from r²SCAN without spin), with D3(BJ) added. From 1 choice of reacting atoms it relaxed 80 poses with the bonds half made, tried to climb from 16 of them to saddles, and drove the bonds from 26 other starts, and found 0 paths. One of the lowest paths was then tried in DFT. Each saddle has a negative curvature in DFT, and was followed down on both sides. A lower path, or another reaction altogether, may exist. Any barrier between the gas and the path's start wasn't searched for in DFT. Beside those counts, a second search from 36 new starts, with another learned potential, offered DFT one further path. The path that is given came from it. Paths that begin after some other reaction were refused. That was so for 16 of the first search's tries, so another reaction may come first. The lowest product was also sought by a second search, from new starts.", "clusters": "A value “on a cluster” is the slab's in HSE06-D3(BJ), plus the named method's less HSE06-D3(BJ)'s on H3F4NO2Si2, which is cut from each structure around the reacting atoms, with H on its 3 cut bonds. A gas is its own cluster. Those runs are PySCF's, all-electron and scalar-relativistic (X2C), with density fitting and no counterpoise correction. The functionals are in x2c-TZVPPall with added diffuse functions, and the VV10 and rVV10 terms are evaluated on densities that were converged without them. CCSD(T) is on restricted Hartree–Fock orbitals in x2c-TZVPPall, with a frozen core, and without the empty natural orbitals that MP2 and HSE06 hardly fill. MP2 adds those orbitals and the step to x2c-QZVPPall with diffuse functions, without extrapolating. Whatever the cluster leaves out, such as most of a molecule's binding by dispersion, stays the hybrid's. As a test of the cut, the change from r²SCAN+rVV10 to HSE06-D3(BJ) in the barrier differs by 0.06 eV between cluster and slab, or 10% of that value. In six steps of deposition, ωB97M-V's values on a cluster lay a mean 0.07 eV (6%) from its values on the whole slab in our DFT code, mostly binding more, and 0.19 eV (25%) for one adsorption.", "zero_point_terms": "They are harmonic, from the vibrations of 9 atoms at and around the reacting bonds, with all the others held. DFT's are from central differences of 0.03 Å, which soften the turning of an X–H, so that a free H₂'s or HF's reads up to about 200i cm⁻¹. "}, "known_errors": ["Where 17 saddles from the same search were set against experiments, mostly for small molecules on silicon and metals, r²SCAN+rVV10's energy from the gas was off by 0.38 eV on average (70% of their mean size), and too low in 16. Against seven measured activation energies of eliminations from silanes, halodisilanes and germanes in the gas, r²SCAN+rVV10 with zero-point terms was off by 0.18 eV on average (8%), and missed our mark on the changes between like reactions (0.28 eV off, or about 100% of their mean size). On those molecules ωB97M-V (7%) and CCSD(T) (5%) met our marks. The highest step of one atom's removal didn't predict the measured activation energies of eight whole etches of Si and SiO₂, and missed our mark. Three of those, all by halogens or their atoms, had a stage for which no path to a stable product was found, and the other five were off by 0.8 eV on average (about 80%). These checks, and any counts of repeated searches, are from calculations in our DFT code, another code. The quickest 26 of 28 steps that were searched afresh in both codes had the same sort of outcome, though in one a search found only a part of the path. Their r²SCAN+rVV10 barriers and other energies differed by a mean 0.018 eV (under 2%), and by at most 0.05 eV but for two reaction energies (0.13 and 0.28 eV), whose searches probably found different products. The other 2 weren't compared.", "In a random 44 steps with a whole barrier, a harder search from another seed moved that by a mean 0.04 eV (3%), and lowered no highest saddle by over 0.05 eV, but in two it found only a barrier 0.3 or 0.5 eV (5 or 48%) higher. Of eight with a partial or stray path, it lowered one by 1.05 eV (75% of those barriers' mean). Of 11 with no barrier, it gave a saddle in one. ", "Energies are electronic ones, extrapolated to no smearing, with no zero-point, thermal or entropy terms and no spin–orbit coupling. They hold for this slab and coverage, and the slab's size wasn't varied for this case.", "A surface that earlier steps prepared may not be in its lowest form. "], "doubts": ["In this step both of the molecule's halves form new bonds. A step in which one atom is taken and the rest escapes as a radical wasn't searched, and may be easier."], "reacting_bonds": {"mechanism_searched": "The reacting Si atom gains F, and the O atom from which it parts gains NO.", "site_and_mechanism": "directly", "bonds_to_form": ["Si81–F109", "O85–N110"], "bonds_to_break": ["F109–N110", "Si81–O85"]}, "outcome": "Two saddles were found on the path.", "values": [{"quantity": "barrier", "definition": "The energy of saddle 2 less that of the adsorbed complex. It's the path's largest rise from a minimum to a later saddle. The path itself starts 0.31 eV above the latter, and no barrier between those two was calculated.", "eV": {"r²SCAN+rVV10": 0.59, "CCSD(T) on a cluster": 0.75, "HSE06-D3(BJ)": 0.79, "rev-vdW-DF2": 0.69, "RPBE": 1.12, "ωB97M-V on a cluster": 0.75}, "agreement": "The slab's 3 methods with dispersion span 0.20 eV, or 34% of r²SCAN+rVV10's value.", "zero_point_term_to_add_eV": {"r²SCAN+rVV10": 0.01}}, {"quantity": "saddle's energy from the gas", "definition": "The energy of saddle 2 less that of the reactants apart. It's negative where the saddle lies below the gas's level.", "eV": {"r²SCAN+rVV10": 0.04, "CCSD(T) on a cluster": 0.3, "HSE06-D3(BJ)": 0.39, "rev-vdW-DF2": 0.22, "RPBE": 1.07, "ωB97M-V on a cluster": 0.33}, "agreement": "The slab's 3 methods with dispersion agree on the sign, and span 0.35 eV. RPBE, without dispersion, has the same sign as r²SCAN+rVV10.", "zero_point_term_to_add_eV": {"r²SCAN+rVV10": 0.04}}, {"quantity": "reverse barrier", "definition": "The energy of saddle 2 less that of the path's end. It's the largest such rise on the way back from the path's end.", "eV": {"r²SCAN+rVV10": 0.44, "CCSD(T) on a cluster": 0.58, "HSE06-D3(BJ)": 0.59, "rev-vdW-DF2": 0.52, "RPBE": 1.04, "ωB97M-V on a cluster": 0.5}, "agreement": "The slab's 3 methods with dispersion span 0.15 eV, or 34% of r²SCAN+rVV10's value.", "zero_point_term_to_add_eV": {"r²SCAN+rVV10": 0.01}}, {"quantity": "adsorption energy", "definition": "The energy of the adsorbed complex less that of the reactants apart. It's negative where the gas binds, before it reacts. Only places near the reacting sites were searched.", "eV": {"r²SCAN+rVV10": -0.55, "CCSD(T) on a cluster": -0.44, "HSE06-D3(BJ)": -0.4, "rev-vdW-DF2": -0.47, "RPBE": -0.04, "ωB97M-V on a cluster": -0.43}, "agreement": "The slab's 3 methods with dispersion agree on the sign, and span 0.15 eV, or 27% of r²SCAN+rVV10's value. RPBE, without dispersion, has the same sign as r²SCAN+rVV10.", "zero_point_term_to_add_eV": {"r²SCAN+rVV10": 0.03}}, {"quantity": "reaction energy", "definition": "The energy of the products apart less that of the reactants apart. It's negative where the step releases energy. The surface after was relaxed from this path's end, and may not be in its lowest form.", "eV": {"r²SCAN+rVV10": -0.06, "CCSD(T) on a cluster": -0.04, "HSE06-D3(BJ)": 0.02, "rev-vdW-DF2": -0.09, "RPBE": -0.3, "ωB97M-V on a cluster": 0.06}, "agreement": "The slab's 3 methods with dispersion lie on both sides of zero, and span 0.11 eV. RPBE, without dispersion, has the same sign as r²SCAN+rVV10. ωB97M-V on a cluster has the opposite sign to r²SCAN+rVV10.", "zero_point_term_to_add_eV": {"r²SCAN+rVV10": 0.0}}, {"quantity": "reaction energy to the lowest product found", "definition": "The same equation's energy, to the lowest product of a separate search over sites and conformers, which a learned potential proposed and DFT relaxed. No path to that product was calculated. This case's series take this value. Its route or site: directly. In it O85 is bonded to Si61 and N110; N110 is bonded to O111 and O85.", "eV": {"r²SCAN+rVV10": -0.11, "HSE06-D3(BJ)": -0.04, "rev-vdW-DF2": -0.16, "RPBE": -0.32}, "agreement": "The slab's 3 methods with dispersion agree on the sign, and span 0.12 eV, or 109% of r²SCAN+rVV10's value. RPBE, without dispersion, has the same sign as r²SCAN+rVV10."}, {"quantity": "reaction energy before anything leaves", "definition": "The energy of the path's end less that of the reactants apart.", "eV": {"r²SCAN+rVV10": -0.4, "CCSD(T) on a cluster": -0.28, "HSE06-D3(BJ)": -0.2, "rev-vdW-DF2": -0.3, "RPBE": 0.04, "ωB97M-V on a cluster": -0.17}, "agreement": "The slab's 3 methods with dispersion agree on the sign, and span 0.20 eV, or 50% of r²SCAN+rVV10's value. RPBE, without dispersion, has the opposite sign to r²SCAN+rVV10.", "zero_point_term_to_add_eV": {"r²SCAN+rVV10": 0.03}}, {"quantity": "desorption energy of what leaves", "definition": "The energy of the products apart less that of the path's end. It includes the surface's relaxation afterwards, and no barrier to it was searched for.", "eV": {"r²SCAN+rVV10": 0.34, "CCSD(T) on a cluster": 0.23, "HSE06-D3(BJ)": 0.22, "rev-vdW-DF2": 0.21, "RPBE": -0.34, "ωB97M-V on a cluster": 0.23}, "agreement": "The slab's 3 methods with dispersion agree on the sign, and span 0.13 eV, or 38% of r²SCAN+rVV10's value. RPBE, without dispersion, has the opposite sign to r²SCAN+rVV10.", "zero_point_term_to_add_eV": {"r²SCAN+rVV10": -0.03}}], "rate_constants": {"about": "log₁₀ of rates in s⁻¹ over one saddle at one site, by harmonic transition-state theory. Each takes its method's energies, and r²SCAN+rVV10's quantum vibrations of the atoms that the zero-point terms cover, with those under 50 cm⁻¹ raised to that. The spread is that of the methods with dispersion. It isn't the whole error, since tunnelling, other paths, anharmonic motion and the other atoms' entropy are left out. None is given where a barrier is too low for the theory, or from a molecule that the method binds by under 3kT. They haven't been checked against measurements, and aren't rates of growth or etching.", "tables": [{"of": "From the gas over saddle 2. It's for a free site and an ideal gas at 1 Torr, and holds while adsorbed molecules mostly desorb again. None is given where they would mostly fill the site.", "rates": [{"celsius": 25, "log10_per_second": {"r²SCAN+rVV10": -1.4, "CCSD(T) on a cluster": -5.9, "HSE06-D3(BJ)": -7.4, "rev-vdW-DF2": -4.5, "RPBE": -18.9, "ωB97M-V on a cluster": -6.3}, "spread_in_decades": 6.0}, {"celsius": 250, "log10_per_second": {"r²SCAN+rVV10": -0.7, "CCSD(T) on a cluster": -3.2, "HSE06-D3(BJ)": -4.1, "rev-vdW-DF2": -2.4, "RPBE": -10.7, "ωB97M-V on a cluster": -3.5}, "spread_in_decades": 3.4}, {"celsius": 600, "log10_per_second": {"r²SCAN+rVV10": -0.1, "CCSD(T) on a cluster": -1.6, "HSE06-D3(BJ)": -2.2, "rev-vdW-DF2": -1.2, "RPBE": -6.1, "ωB97M-V on a cluster": -1.8}, "spread_in_decades": 2.1}]}, {"of": "From the adsorbed complex over saddle 2. The molecule can desorb instead, so this doesn't rank gases by how readily they react.", "rates": [{"celsius": 25, "log10_per_second": {"r²SCAN+rVV10": 1.0, "CCSD(T) on a cluster": -1.6, "HSE06-D3(BJ)": -2.5, "rev-vdW-DF2": -0.8, "RPBE": null, "ωB97M-V on a cluster": -1.8}, "spread_in_decades": 3.5}, {"celsius": 250, "log10_per_second": {"r²SCAN+rVV10": 5.2, "CCSD(T) on a cluster": 3.7, "HSE06-D3(BJ)": 3.2, "rev-vdW-DF2": 4.2, "RPBE": null, "ωB97M-V on a cluster": 3.6}, "spread_in_decades": 2.0}, {"celsius": 600, "log10_per_second": {"r²SCAN+rVV10": 7.5, "CCSD(T) on a cluster": 6.6, "HSE06-D3(BJ)": 6.3, "rev-vdW-DF2": 6.9, "RPBE": null, "ωB97M-V on a cluster": 6.5}, "spread_in_decades": 1.2}]}, {"of": "Backwards from the path's end over saddle 2. The molecule can desorb instead, so this doesn't rank gases by how readily they react.", "rates": [{"celsius": 25, "log10_per_second": {"r²SCAN+rVV10": 3.8, "CCSD(T) on a cluster": 1.4, "HSE06-D3(BJ)": 1.1, "rev-vdW-DF2": 2.4, "RPBE": null, "ωB97M-V on a cluster": 2.8}, "spread_in_decades": 2.7}, {"celsius": 250, "log10_per_second": {"r²SCAN+rVV10": 6.9, "CCSD(T) on a cluster": 5.6, "HSE06-D3(BJ)": 5.4, "rev-vdW-DF2": 6.1, "RPBE": null, "ωB97M-V on a cluster": 6.4}, "spread_in_decades": 1.5}, {"celsius": 600, "log10_per_second": {"r²SCAN+rVV10": 8.6, "CCSD(T) on a cluster": null, "HSE06-D3(BJ)": null, "rev-vdW-DF2": null, "RPBE": null, "ωB97M-V on a cluster": null}}]}]}, "notes": ["Where two minima follow each other on the path, the saddle between them wasn't located. They can differ in conformation or in bonding."], "states": {"about": "All of these are r²SCAN+rVV10's, unless a key names another method. An atom's number is its place in the cell, and a bonded neighbour is any atom within about 1.3 times the sum of the covalent radii, which at a saddle can be a mere contact. Energies count from the surface before the step, with any arriving gas far away. An imaginary wavenumber is from DFT's curvature along a direction that the optimiser's model gave, so its size is roughly a lower limit. Stiff vibrations are the harmonic ones above 1300 cm⁻¹, of the atoms around the reacting bonds alone. A slab's gap and edges are those of the whole thin slab at its k-points, surface states and underside included, so they aren't the material's own. Where a molecule has no bound empty level, its LUMO is a state of its box. The dipole is the whole cell's, and is positive where its positive end is on top. Bader's charges are from VASP's smooth valence density, in basins that critic2 found, and in tests lay up to 0.23 e from those of our DFT code (about 6% of Si's, and 10% of H's). ", "in_order": [{"state": "the surface before the step", "is": "a minimum", "lengths_Å": {"Si81–O85": 1.6}, "bonded_neighbours_Å": {"Si81": "F107 1.56, F101 1.57, F105 1.57, O85 1.60", "O85": "Si81 1.60, Si61 1.62"}, "bader_charges_e": {"Si81": 3.28, "O85": -1.62}, "gap_eV": {"r²SCAN+rVV10": 6.9, "HSE06-D3(BJ)": 8.1}, "band_edges_from_the_vacuum_eV": {"r²SCAN+rVV10": {"highest_filled": -9.17, "lowest_empty": -2.26}, "HSE06-D3(BJ)": {"highest_filled": -10.12, "lowest_empty": -2.02}}, "dipole_e_Å": -0.98, "angles_deg": {"Si81–O85–Si61": 142}}, {"state": "the arriving gas", "is": "a molecule of NOF", "lengths_Å": {"F109–N110": 1.54}, "stiff_vibrations_per_cm": [1976], "bonded_neighbours_Å": {"F109": "N110 1.54", "N110": "O111 1.13, F109 1.54"}, "bader_charges_e": {"F109": -0.39, "N110": 0.9}, "homo_lumo_gap_eV": {"r²SCAN+rVV10": 4.02, "HSE06-D3(BJ)": 5.59}}, {"state": "the adsorbed complex", "is": "a minimum off the path, the lowest that was found with the gas whole, which may lie at another site", "energy_eV": -0.55, "lengths_Å": {"F109–N110": 1.67, "F109–H108": 1.62, "F109–O78": 2.6}, "stiff_vibrations_per_cm": [2117], "bonded_neighbours_Å": {"O78": "H108 0.98, Si54 1.61", "H108": "O78 0.98", "F109": "N110 1.67", "N110": "O111 1.11, F109 1.67"}, "bader_charges_e": {"O78": -1.52, "H108": 0.72, "F109": -0.48, "N110": 1.0, "sum over the atoms from the gas": 0.03}, "gap_eV": {"r²SCAN+rVV10": 2.9, "HSE06-D3(BJ)": 4.53}, "dipole_e_Å": -0.57}, {"state": "the path's start", "is": "a minimum", "energy_eV": -0.24, "lengths_Å": {"Si81–F109": 2.8, "O85–N110": 3.51, "F109–N110": 1.58, "Si81–O85": 1.61}}, {"state": "saddle 1", "is": "a saddle", "energy_eV": -0.2, "lengths_Å": {"Si81–F109": 2.17, "O85–N110": 3.09, "F109–N110": 1.71, "Si81–O85": 1.63}, "angles_deg": {"N110–F109–Si81": 114, "O85–Si81–F109": 83, "F109–N110–O85": 55, "Si81–O85–N110": 81}, "stiff_vibrations_per_cm": [2145], "bonded_neighbours_Å": {"Si81": "F107 1.58, F105 1.58, F101 1.60, F109 2.17, O85 1.63", "O85": "Si61 1.62, Si81 1.63", "F109": "N110 1.71, Si81 2.17", "N110": "O111 1.11, F109 1.71"}, "bader_charges_e": {"Si81": 3.28, "O85": -1.61, "F109": -0.53, "N110": 0.98}, "gap_eV": {"r²SCAN+rVV10": 3.17, "HSE06-D3(BJ)": 4.75}, "dipole_e_Å": -0.78}, {"state": "intermediate 1", "is": "a minimum", "energy_eV": -0.22, "lengths_Å": {"Si81–F109": 1.89, "O85–N110": 3.03, "F109–N110": 1.85, "Si81–O85": 1.66}}, {"state": "intermediate 2", "is": "a minimum", "energy_eV": 0.04, "lengths_Å": {"Si81–F109": 1.62, "O85–N110": 2.11, "F109–N110": 3.2, "Si81–O85": 1.91}}, {"state": "saddle 2", "is": "a saddle", "energy_eV": 0.04, "lengths_Å": {"Si81–F109": 1.61, "O85–N110": 2.03, "F109–N110": 3.2, "Si81–O85": 2.0}, "angles_deg": {"N110–F109–Si81": 69, "O85–Si81–F109": 82, "F109–N110–O85": 48, "Si81–O85–N110": 97}, "stiff_vibrations_per_cm": [2214], "bonded_neighbours_Å": {"Si81": "F101 1.59, F105 1.60, F107 1.60, F109 1.61, O85 2.00", "O85": "Si61 1.63, Si81 2.00", "F109": "Si81 1.61", "N110": "O111 1.10"}, "bader_charges_e": {"Si81": 3.29, "O85": -1.36, "F109": -0.83, "N110": 1.02}, "gap_eV": {"r²SCAN+rVV10": 2.54, "HSE06-D3(BJ)": 3.96}, "dipole_e_Å": -0.98}, {"state": "the path's end", "is": "a minimum", "energy_eV": -0.4, "lengths_Å": {"Si81–F109": 1.57, "O85–N110": 1.67, "F109–N110": 3.69, "Si81–O85": 3.46}, "stiff_vibrations_per_cm": [2004], "bonded_neighbours_Å": {"Si81": "F105 1.56, F101 1.56, F107 1.56, F109 1.57", "O85": "Si61 1.64, N110 1.67", "F109": "Si81 1.57", "N110": "O111 1.13, O85 1.67"}, "bader_charges_e": {"Si81": 3.29, "O85": -1.12, "F109": -0.83, "N110": 0.84}, "gap_eV": {"r²SCAN+rVV10": 3.42, "HSE06-D3(BJ)": 4.9}, "dipole_e_Å": -0.64}, {"state": "the surface after the step", "is": "a minimum", "lengths_Å": {"O85–N110": 1.64}, "stiff_vibrations_per_cm": [1973], "bonded_neighbours_Å": {"O85": "N110 1.64, Si61 1.64", "N110": "O111 1.13, O85 1.64"}, "bader_charges_e": {"O85": -1.1, "N110": 0.83}, "gap_eV": {"r²SCAN+rVV10": 3.4, "HSE06-D3(BJ)": 4.91}, "band_edges_from_the_vacuum_eV": {"r²SCAN+rVV10": {"highest_filled": -8.68, "lowest_empty": -5.28}, "HSE06-D3(BJ)": {"highest_filled": -9.5, "lowest_empty": -4.59}}, "dipole_e_Å": -0.67}, {"state": "the leaving gas", "is": "a molecule of SiF₄", "lengths_Å": {"Si81–F109": 1.56}, "bonded_neighbours_Å": {"Si81": "F107 1.56, F105 1.56, F101 1.56, F109 1.56", "F109": "Si81 1.56"}, "bader_charges_e": {"Si81": 3.3, "F109": -0.82}, "homo_lumo_gap_eV": {"r²SCAN+rVV10": 10.5, "HSE06-D3(BJ)": 11.51}}]}, "structures": {"about": "Positions in Å of the reacting groups and the atoms that hold them, with the vacuum along +z. The minima and saddles are r²SCAN+rVV10's. The slab is periodic in its plane, so two bonded atoms may be printed a cell apart.", "the path's start": "Si61 7.59 13.94 11.76; Si81 7.22 12.40 14.31; O85 6.80 13.09 12.91; F101 8.69 11.84 14.20; F105 6.28 11.18 14.60; F107 7.26 13.43 15.48; F109 4.65 13.18 15.11; N110 4.54 14.76 15.02; O111 3.75 15.12 15.73", "saddle 1": "Si61 7.59 13.92 11.76; Si81 7.19 12.41 14.33; O85 6.80 13.08 12.90; F101 8.71 11.96 14.12; F105 6.53 11.00 14.62; F107 7.37 13.43 15.52; F109 5.12 12.87 14.80; N110 4.72 14.53 14.67; O111 3.86 14.73 15.34", "saddle 2": "Si61 7.58 13.98 11.80; Si81 7.35 12.28 14.69; O85 6.79 13.28 13.04; F101 8.68 11.95 13.88; F105 7.73 11.44 15.99; F107 7.25 13.71 15.40; F109 5.94 11.54 14.43; N110 5.67 14.69 13.98; O111 4.78 14.25 14.45", "the path's end": "Si61 7.48 14.01 11.83; Si81 7.18 11.21 15.57; O85 6.49 13.36 12.95; F101 8.45 11.44 14.70; F105 7.43 10.06 16.60; F107 6.86 12.53 16.34; F109 5.95 10.84 14.67; N110 5.88 14.48 14.03; O111 5.17 13.97 14.75"}, "run_times": ["search for the lowest product with the learned potential PET-MAD and D3(BJ), 3 runs (106 to 111 atoms): 309 to 567 s each on 16 vCPUs (AMD EPYC).", "relaxations with the learned potential PET-MAD and D3(BJ) (108 atoms): 595 s on 8 vCPUs (AMD EPYC).", "search for the step's paths with the learned potential PET-MAD and D3(BJ) (111 atoms): 5,962 s on 16 vCPUs (AMD EPYC).", "starts for a second search with the learned potential PET-MAD and D3(BJ) (111 atoms): 381 s on 8 vCPUs (AMD EPYC).", "searches for saddles and their ends with a learned potential, and not DFT (111 atoms): 77 s on one shared H100.", "single points on a second search's paths with the learned potential PET-MAD and D3(BJ) (111 atoms): 113 s on 4 vCPUs (AMD EPYC).", "first guesses at the step's saddles with the learned potential PET-MAD and D3(BJ) (111 atoms): 371 s on 16 vCPUs (AMD EPYC).", "relaxations with a learned potential, and not DFT (106 atoms): 62 s on one shared H100.", "checks of the proposed structures with the learned potential PET-MAD and D3(BJ) (111 atoms): 47 s on 8 vCPUs (Intel Xeon).", "single points of a molecule or a capped cluster in HSE06-D3(BJ), ωB97M-V, r²SCAN+rVV10, in a triple-zeta basis, in PySCF, 8 runs (3 to 12 atoms): 19 to 113 s each on 8 vCPUs (AMD EPYC, Intel Xeon).", "CCSD(T) of a molecule or a capped cluster in a triple-zeta basis, with MP2 in a quadruple-zeta one, in PySCF, 4 runs (3 to 9 atoms): 12 to 74 s each on 8 vCPUs (AMD EPYC, Intel Xeon).", "CCSD(T) of a molecule or a capped cluster in a triple-zeta basis, with MP2 in a quadruple-zeta one, in PySCF, 4 runs (12 atoms): 452 to 633 s each on 16 vCPUs (AMD EPYC)."]}